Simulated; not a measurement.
{"material": "amorphous SiO₂/largely crystalline HfO₂ with an oxide layer of 75% P and 25% Nb", "family": "dipole layers between amorphous silica and largely crystalline hafnia", "design": {"dopant": "Nb", "codopant": "P", "share": 75}, "added_cations_1e14_per_cm2": {"Nb": 1.81, "P": 5.44}, "method": "Learned potentials made this structure. NEP89 quenched the two films, and PET-MAD relaxed them, and then, with every mass set to 25 u, melted the middle of the stack at 5000 K, held it at 3200 K for 4.5 ps, cooled it to 1400 K in 9 ps and then to 100 K, and relaxed it. r²SCAN at 500 eV (PAW, Γ point, dipole correction) then relaxed it for up to 12 steps, towards 0.12 eV/Å. Atoms tagged 0 stayed where the potentials put them, and those tagged 2 moved as one body. The undoped stacks' and crystalline oxides' values were calculated beforehand in the DFT code, with the same PAW files. A threshold shift is the vacuum step of a blank, which is the same stack with a layer of HfO₂, less this stack's. Each film's order is measured by the strongest Bragg peak of its outermost 12 cations, which is 1 in a perfect crystal. With only that many atoms, even a glass has a sizeable peak by chance. They are mostly atoms that are held during the melt, so either film can be less ordered nearer the layer. A cell counts only if a chain of bonds to oxygen joins the silica to the hafnia. By our own rule, a bond is within 1.25 times the sum of two covalent radii, or 3.1 Å for Ag, Cd, Hg, Tl, Pb, Bi and Po. This test wasn't applied to the blank's cells, or to those of the check against measurements. In trials with P alone, no chain of bonds joined the silica to the hafnia in 3 of 16 cells. The shift of such a cell is that of two separate faces with the oxide between them, and not of a bonded gate stack.", "check_against_measurements": "This method missed its check: for six elements, differences between mean shifts were 0.32 V off, where 0.25 was allowed and predicting no change gives 0.44. That supports a large change's direction, and not its size. The other quantities are unchecked. No measured shift was compared for Nb. No measured shift was compared for P.", "limits": "There is no silicon channel, gate metal or fixed charge, and the layer was put at the interface by hand. The potentials have no explicit long-range electrostatics. PET-MAD's energies favour large dipoles more than r²SCAN's do, so it probably exaggerates differences between layers. The slab's free faces can set its gap. The melt's height is fixed by an assumed volume for each oxide, which the added thickness mostly repeats.", "zero_of_the_shifts": "The blank only adds HfO₂ to HfO₂, which should shift nothing, yet its vacuum step lies 0.26 ± 0.05 V from that of the stack with no layer, for an unknown cause. So the zero of these shifts is unsure by about that much, and those from the blank were mostly more negative than the measured ones.", "threshold_shift_of_all_cells_V": {"mean": -0.595, "standard_error": 0.086, "cells": 114, "mean_from_the_stack_with_no_layer": -0.318}, "r2SCAN": {"vacuum_step_hafnia_less_silica_eV": -0.899, "slab_gap_eV": 3.083, "highest_filled_state_shares": {"O": 0.95, "Si": 0.0, "Hf": 0.01, "P": 0.03, "Nb": 0.0}, "lowest_empty_state_shares": {"O": 0.32, "Si": 0.01, "Hf": 0.01, "P": 0.01, "Nb": 0.65}, "threshold_shift_V": -0.067, "largest_force_left_eV_per_angstrom": 0.114, "dopants": {"Nb": {"effective_coordination_number": 4.82, "oxygen_bond_angstrom": 1.902, "share_of_its_oxygens_on_Si": 0.33, "share_of_its_oxygens_on_Hf": 0.11}, "P": {"effective_coordination_number": 3.82, "oxygen_bond_angstrom": 1.538, "share_of_its_oxygens_on_Si": 0.14, "share_of_its_oxygens_on_Hf": 0.43}}, "strongest_Bragg_peak_of_the_outermost": {"Hf": 1.0, "Si": 0.46}, "fewest_bonds_to_cut_to_part_the_films": 5, "Si_O_Si_bridges": 45, "oxygens_on_one_Si": 6, "O_O_bonds": 0}, "HSE06_on_that_structure": {"vacuum_step_hafnia_less_silica_eV": -0.998, "slab_gap_eV": 4.226}, "structure_from_the_learned_potentials": {"cell_angstrom": [10.5, 10.5, 30.0], "elements": "O Si Si Si O O O Si O O O O O O O Si O O Si Si O O Si O O Si O O Si O Si O Si O Si O O O Si O O O O O Si Si O O O Si O O O O Si O O Si O O O O O Si O Si O Si Si Si O O O O Hf O O O Hf Hf O Hf O Hf Hf O O Hf O O O O Hf O O O O Hf Hf O O O Hf O O Hf O O O O Hf O Hf Hf O O Hf Hf Hf O O O O O O O O O Hf O O Hf Hf Hf Hf O O O O Hf O O O O P O O Nb O O O P O O O O O O P P P O O P O O O Nb O O O O", "tags": "0001010110010101001110110111000101111000000100001001010101111010110001011212121111122222121211121222222211212221121212112122121111212212112221111111111111111111111111111111", "positions_angstrom": [[7.743, 0.365, 5.504], [9.655, 6.299, 8.123], [7.18, 1.645, 6.379], [8.494, 6.331, 10.847], [1.966, 5.513, 5.706], [2.732, 3.852, 9.661], [10.245, 7.582, 7.338], [2.287, 9.457, 10.292], [3.628, 10.002, 11.104], [6.762, 8.245, 5.31], [7.498, 1.3, 7.957], [9.361, 0.74, 10.363], [8.402, 5.485, 7.472], [5.879, 8.649, 12.207], [0.429, 5.288, 8.044], [8.928, 0.951, 11.94], [3.124, 0.401, 6.731], [3.268, 7.054, 7.468], [2.076, 7.685, 12.597], [3.578, 3.484, 10.983], [7.095, 5.673, 10.404], [9.973, 4.476, 5.753], [5.549, 5.553, 10.796], [5.328, 6.12, 12.302], [5.882, 6.712, 7.297], [1.771, 4.668, 13.196], [8.203, 7.746, 11.622], [7.059, 9.686, 9.984], [1.796, 0.036, 7.6], [5.55, 1.588, 6.18], [4.544, 6.226, 8.055], [1.213, 0.088, 10.731], [3.195, 3.532, 8.147], [9.331, 6.823, 9.578], [9.914, 3.586, 11.725], [8.695, 2.563, 12.104], [0.454, 3.781, 12.946], [1.057, 1.199, 8.495], [6.973, 10.341, 8.506], [4.412, 6.795, 5.17], [4.245, 4.676, 7.673], [9.366, 8.758, 5.318], [4.045, 2.17, 8.256], [5.102, 3.997, 10.787], [7.913, 9.271, 5.899], [8.308, 4.665, 6.075], [7.144, 5.593, 5.271], [2.264, 9.379, 8.646], [0.296, 2.803, 10.551], [2.872, 6.86, 5.891], [5.365, 10.351, 8.148], [4.702, 6.38, 9.668], [7.734, 9.245, 7.548], [2.054, 7.999, 10.983], [6.051, 6.814, 5.685], [9.342, 5.088, 11.475], [7.751, 3.126, 6.049], [7.25, 9.095, 11.49], [10.1, 0.613, 13.022], [3.578, 7.825, 13.232], [2.308, 4.271, 14.677], [1.903, 3.441, 7.135], [1.491, 6.23, 12.96], [0.908, 4.65, 6.612], [2.98, 4.273, 12.227], [5.155, 7.523, 13.083], [0.64, 10.018, 6.629], [0.274, 8.526, 6.138], [4.538, 0.976, 7.298], [0.372, 1.26, 9.975], [1.712, 7.989, 5.5], [7.805, 10.372, 12.309], [8.786, 4.27, 20.714], [2.187, 5.824, 23.008], [9.974, 2.328, 20.576], [10.16, 2.329, 22.802], [10.028, 9.589, 15.588], [2.188, 9.325, 23.011], [4.8, 2.24, 20.748], [4.683, 5.798, 20.674], [6.049, 4.085, 21.178], [9.985, 5.9, 20.69], [0.846, 9.274, 19.37], [3.654, 9.323, 24.409], [6.318, 0.58, 23.307], [7.434, 2.332, 23.009], [4.906, 5.83, 22.825], [6.318, 7.578, 23.307], [5.876, 7.386, 14.592], [4.949, 0.577, 24.781], [0.779, 5.924, 19.188], [7.764, 4.08, 24.826], [9.969, 9.295, 20.745], [5.981, 1.004, 17.182], [0.78, 4.139, 21.113], [7.431, 9.33, 23.012], [4.103, 9.994, 16.884], [3.654, 2.323, 24.409], [8.911, 2.329, 24.39], [10.203, 7.579, 24.756], [7.762, 0.581, 24.824], [10.159, 5.828, 22.802], [3.653, 5.824, 24.407], [4.906, 9.329, 22.826], [0.819, 7.532, 21.203], [2.087, 0.452, 19.57], [2.506, 7.573, 24.825], [6.062, 0.58, 21.19], [2.506, 4.074, 24.825], [4.949, 7.575, 24.782], [1.074, 0.574, 23.29], [2.274, 9.541, 15.325], [2.222, 7.613, 19.488], [1.074, 4.074, 23.287], [0.704, 0.569, 21.196], [2.505, 0.573, 24.83], [7.297, 4.08, 19.342], [8.911, 5.828, 24.389], [1.973, 4.271, 19.364], [3.415, 9.33, 19.364], [10.204, 4.075, 24.758], [8.8, 7.605, 20.396], [10.201, 0.578, 24.757], [4.949, 4.077, 24.783], [3.598, 7.528, 21.006], [4.907, 2.33, 22.826], [3.296, 5.872, 19.123], [6.439, 9.445, 19.198], [4.892, 9.355, 20.72], [1.819, 0.18, 17.475], [2.188, 2.322, 23.011], [7.208, 7.562, 19.08], [1.073, 7.575, 23.287], [8.91, 9.328, 24.389], [7.401, 0.825, 18.809], [7.433, 5.829, 23.01], [8.856, 8.426, 17.685], [8.678, 2.473, 19.01], [7.764, 7.578, 24.824], [6.318, 4.079, 23.308], [10.159, 9.328, 22.802], [1.997, 3.67, 17.404], [1.093, 2.299, 19.382], [8.501, 5.86, 18.335], [3.686, 0.666, 12.199], [2.396, 0.614, 13.094], [1.041, 8.754, 13.226], [2.211, 2.818, 15.852], [3.864, 1.452, 18.56], [6.192, 7.57, 17.136], [3.46, 1.9, 11.238], [8.426, 5.155, 16.9], [7.819, 6.265, 15.773], [6.111, 7.616, 21.043], [6.129, 5.826, 19.263], [8.41, 0.271, 17.077], [7.697, 8.791, 15.502], [4.924, 0.711, 12.963], [8.839, 9.42, 16.537], [4.499, 0.995, 17.229], [2.552, 9.516, 16.816], [9.706, 4.721, 16.343], [3.554, 3.865, 20.568], [6.85, 7.49, 15.8], [8.808, 0.348, 20.28], [7.295, 4.162, 17.182], [3.495, 0.709, 21.013], [0.88, 10.383, 14.173], [0.982, 1.604, 15.261], [2.372, 8.132, 17.375], [6.176, 2.411, 19.27], [3.885, 1.882, 16.091]]}, "structure_after_r2SCAN": {"cell_angstrom": [10.5, 10.5, 30.0], "elements": "O Si Si Si O O O Si O O O O O O O Si O O Si Si O O Si O O Si O O Si O Si O Si O Si O O O Si O O O O O Si Si O O O Si O O O O Si O O Si O O O O O Si O Si O Si Si Si O O O O Hf O O O Hf Hf O Hf O Hf Hf O O Hf O O O O Hf O O O O Hf Hf O O O Hf O O Hf O O O O Hf O Hf Hf O O Hf Hf Hf O O O O O O O O O Hf O O Hf Hf Hf Hf O O O O Hf O O O O P O O Nb O O O P O O O O O O P P P O O P O O O Nb O O O O", "tags": "0001010110010101001110110111000101111000000100001001010101111010110001011212121111122222121211121222222211212221121212112122121111212212112221111111111111111111111111111111", "positions_angstrom": [[7.743, 0.365, 5.504], [9.655, 6.299, 8.123], [7.18, 1.645, 6.379], [8.5, 6.364, 10.845], [1.966, 5.513, 5.706], [2.714, 3.916, 9.628], [10.245, 7.582, 7.338], [2.311, 9.488, 10.289], [3.664, 10.093, 11.026], [6.762, 8.245, 5.31], [7.498, 1.3, 7.957], [9.373, 0.782, 10.351], [8.402, 5.485, 7.472], [5.885, 8.723, 12.167], [0.429, 5.288, 8.044], [8.958, 1.004, 11.934], [3.124, 0.401, 6.731], [3.268, 7.054, 7.468], [2.115, 7.759, 12.618], [3.564, 3.576, 10.95], [7.103, 5.706, 10.397], [9.973, 4.476, 5.753], [5.559, 5.607, 10.8], [5.368, 6.189, 12.303], [5.882, 6.712, 7.297], [1.773, 4.765, 13.173], [8.212, 7.778, 11.624], [7.088, 9.717, 9.983], [1.796, 0.036, 7.6], [5.55, 1.588, 6.18], [4.544, 6.226, 8.055], [1.22, 0.097, 10.729], [3.195, 3.532, 8.147], [9.325, 6.849, 9.564], [9.931, 3.626, 11.726], [8.702, 2.613, 12.09], [0.466, 3.861, 12.948], [1.057, 1.199, 8.495], [6.973, 10.341, 8.506], [4.412, 6.795, 5.17], [4.245, 4.676, 7.673], [9.366, 8.758, 5.318], [4.045, 2.17, 8.256], [5.1, 4.056, 10.785], [7.913, 9.271, 5.899], [8.308, 4.665, 6.075], [7.144, 5.593, 5.271], [2.264, 9.379, 8.646], [0.327, 2.824, 10.569], [2.872, 6.86, 5.891], [5.365, 10.351, 8.148], [4.708, 6.416, 9.662], [7.734, 9.245, 7.548], [2.125, 8.036, 10.997], [6.051, 6.814, 5.685], [9.36, 5.123, 11.449], [7.751, 3.126, 6.049], [7.282, 9.142, 11.49], [10.164, 0.712, 12.984], [3.621, 7.874, 13.25], [2.412, 4.36, 14.61], [1.903, 3.441, 7.135], [1.48, 6.33, 12.997], [0.908, 4.65, 6.612], [2.944, 4.413, 12.144], [5.198, 7.601, 13.072], [0.64, 10.018, 6.629], [0.274, 8.526, 6.138], [4.538, 0.976, 7.298], [0.392, 1.281, 9.985], [1.712, 7.989, 5.5], [7.856, 10.407, 12.312], [9.008, 4.516, 20.601], [2.405, 6.073, 22.9], [10.188, 2.561, 20.474], [10.378, 2.577, 22.694], [10.154, 9.744, 15.519], [2.406, 9.573, 22.903], [5.01, 2.486, 20.65], [4.892, 6.03, 20.574], [6.266, 4.32, 21.071], [10.207, 6.141, 20.586], [1.054, 9.516, 19.264], [3.872, 9.572, 24.301], [6.536, 0.829, 23.199], [7.651, 2.58, 22.902], [5.124, 6.078, 22.717], [6.536, 7.827, 23.199], [5.978, 7.54, 14.553], [5.167, 0.826, 24.674], [0.99, 6.156, 19.074], [7.982, 4.329, 24.718], [10.183, 9.533, 20.642], [6.182, 1.214, 17.079], [1.006, 4.386, 21.003], [7.649, 9.578, 22.904], [4.297, 10.203, 16.764], [3.872, 2.571, 24.301], [9.128, 2.577, 24.282], [10.421, 7.827, 24.648], [7.98, 0.83, 24.716], [10.377, 6.076, 22.694], [3.87, 6.072, 24.299], [5.123, 9.577, 22.718], [1.039, 7.773, 21.093], [2.296, 0.69, 19.467], [2.724, 7.821, 24.717], [6.293, 0.835, 21.059], [2.724, 4.322, 24.717], [5.167, 7.823, 24.674], [1.292, 0.822, 23.182], [2.432, 9.72, 15.24], [2.436, 7.848, 19.388], [1.292, 4.322, 23.179], [0.919, 0.806, 21.09], [2.723, 0.822, 24.722], [7.51, 4.312, 19.238], [9.128, 6.076, 24.281], [2.184, 4.512, 19.256], [3.623, 9.572, 19.263], [10.422, 4.324, 24.65], [9.021, 7.839, 20.284], [10.419, 0.827, 24.649], [5.167, 4.326, 24.675], [3.821, 7.774, 20.897], [5.124, 2.579, 22.718], [3.508, 6.109, 19.029], [6.641, 9.669, 19.103], [5.099, 9.592, 20.612], [2.024, 0.407, 17.369], [2.406, 2.571, 22.903], [7.407, 7.79, 18.994], [1.291, 7.823, 23.179], [9.127, 9.576, 24.282], [7.577, 1.061, 18.748], [7.65, 6.077, 22.902], [8.991, 8.615, 17.591], [8.873, 2.694, 18.922], [7.982, 7.827, 24.716], [6.536, 4.328, 23.2], [10.377, 9.577, 22.694], [2.172, 3.851, 17.315], [1.295, 2.53, 19.288], [8.706, 6.082, 18.218], [3.743, 0.766, 12.105], [2.488, 0.706, 13.025], [1.108, 8.864, 13.214], [2.354, 2.93, 15.798], [4.063, 1.672, 18.429], [6.329, 7.757, 17.076], [3.432, 1.992, 11.165], [8.614, 5.376, 16.788], [7.971, 6.489, 15.683], [6.329, 7.855, 20.95], [6.339, 6.055, 19.175], [8.586, 0.472, 17.015], [7.79, 9.012, 15.436], [5.022, 0.851, 12.793], [8.956, 9.617, 16.455], [4.701, 1.206, 17.106], [2.751, 9.729, 16.719], [9.883, 4.957, 16.199], [3.765, 4.098, 20.455], [6.974, 7.684, 15.736], [9.022, 0.581, 20.184], [7.492, 4.379, 17.079], [3.711, 0.952, 20.903], [0.979, 10.519, 14.129], [1.093, 1.751, 15.181], [2.581, 8.35, 17.295], [6.363, 2.661, 19.146], [4.078, 2.075, 15.955]]}, "notes_on_the_results": {"note": "This is one small cell. Its step scatters from cell to cell by 0.6 to 1.2 V, depending on the layer, so only the mean of many is a prediction. A state's shares are as the DFT code divides it among the atoms, and another division would give other shares. In 30 of the 114 cells in the mean, cutting 3 bonds or fewer would part the two films. The other 84 have a mean shift of −0.62 ± 0.10 V."}, "run_times": ["melt and quench of 2 cells with the learned potential PET-MAD, 64 runs (172 atoms): 2,128 to 6,033 s each on 4 vCPUs (AMD EPYC, Intel Xeon).", "r²SCAN relaxation, 127 runs (172 atoms): 105 to 955 s each on 16 vCPUs (AMD EPYC, Intel Xeon).", "HSE06 single point, 3 runs (172 atoms): 422 to 523 s each on 16 vCPUs (AMD EPYC, Intel Xeon)."]}